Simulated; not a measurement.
{"formula": "CaCr2Al10", "space_group": "P4/nmm", "property": "magnetic moments under pressure", "method": {"name": "r²SCAN, from cells of slightly less and more volume with the shape and atoms relaxed, at 0 K", "program": "dft", "known_error": "In our tests of r²SCAN on three strongly magnetic metals, the net moment's fall with pressure was within 12% of the measured one in two of them, but three times too small in YFe₂, and in 29 crystals whose d ln m/d ln V was 1 or more, another meta-GGA found no magnetic order in half, and typically differed by a factor of two in the rest."}, "notes": ["The remaining notes are on the crystal's structure and ground state.", "r²SCAN puts the magnetic metals Cr, Fe and Co too low in energy beside many of their compounds, so one that has been made can seem unstable, most of all where that element is among its competing phases.", "r²SCAN can give a metal moments that are too large, or that the real one lacks, and can choose the wrong order."], "values": {"log_moment_slope_with_log_volume": 1.79, "hydrostatic_bulk_modulus_GPa": 83.2}, "structure": {"origin_choice": 2, "cell": {"a": 12.91, "c": 5.185}, "sites": [["Ca", "2a", 0.75, 0.25, 0], ["Ca", "2c", 0.25, 0.25, 0.4873], ["Cr", "8i", 0.25, 0.5091, 0.7501], ["Al", "8g", 0.0753, 0.9247, 0], ["Al", "8h", 0.136, 0.864, 0.5], ["Al", "8i", 0.25, 0.0085, 0.2523], ["Al", "8j", 0.0758, 0.0758, 0.5183], ["Al", "8j", 0.1397, 0.1397, 0.9748]], "relaxed_in": "r²SCAN", "starting_structure": "a calculated one from the Materials Project"}, "ground_state": {"method": "r²SCAN", "program": "dft", "energy_above_hull_meV_per_atom": 16, "magnetic_order": "antiferromagnetic"}, "notes_on_the_results": {"notes": ["With 2% less and more volume (steps of 0.02 in ln V), and the shape and atoms relaxed, in the same magnetic order, the pressure changes by +1.74 and −1.59 GPa, which is a bulk modulus of 83.2 GPa. Each 1% of volume changes a by 0.33% and c by 0.33%.", "The integral of the spin density's size, which is 0.52 μB per atom, changes by −3.68% when squeezed and by +3.50% when stretched, so d ln m/d ln V is 1.79.", "The remaining notes are on the crystal's structure and ground state.", "Against the structure on which the magnetic orders were first compared, the lowest one's relaxation shifts atoms by up to 0.06 Å."]}, "run_times": {"this_property": ["r²SCAN relaxation in a fixed cell, 5 runs (52 atoms, 108 k-points, spin-polarised): from 91 s (1 step) to 3.4 min (4 steps) on 16 vCPUs (AMD EPYC), summing to 12 min."]}}